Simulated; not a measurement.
{"material": "amorphous Si₉₃Zr₇ oxynitride with 62% N", "nominal_atomic_percent": {"N": 37.46, "O": 22.96, "Si": 36.81, "Zr": 2.77}, "how_its_cells_were_made": "The learned potential PET-MAD-S 1.6 cooled 6 melts of about 100 atoms (starting temperature 3800 to 4200 K) at 84 to 92 K/ps, with its pressure corrected to DFT's, to 45% of their starting temperature, and then to 300 K in a few ps. VASP, in r²SCAN+rVV10 without spin, then relaxed each glass's atoms and volume at 0 K. Springs kept the hot anions from pairing. So fast a quench leaves more disorder than a real glass has, and the composition may really crystallise or unmix.", "cell": "Number 4 of 6. One cell's values scatter about the glass's.", "atoms_in_the_cell": {"N": 36, "O": 22, "Si": 36, "Zr": 2}, "structure": {"method": "A learned potential's quench, last relaxed in r²SCAN+rVV10 by our DFT code.", "cubic_cell_side_angstrom": 10.38, "positions_angstrom": {"N": [[1.51, 3.56, 4.92], [4.36, 4.3, 0.07], [4.02, 1.98, 4.19], [9.26, 0.19, 7.11], [7.65, 5.8, 1.94], [9.23, 1.6, 2.09], [8.44, 5.47, 8.66], [3.45, 6.47, 8.44], [1.0, 7.68, 7.42], [8.64, 2.01, 5.04], [1.42, 1.3, 3.05], [2.83, 0.41, 0.9], [5.41, 3.91, 2.36], [0.14, 2.63, 7.11], [0.38, 9.55, 1.61], [9.51, 4.17, 0.61], [9.33, 4.73, 5.73], [4.26, 0.83, 8.86], [8.0, 3.75, 3.06], [6.96, 3.07, 9.91], [3.96, 7.07, 4.28], [2.99, 2.75, 7.4], [9.57, 6.99, 0.66], [9.37, 7.58, 5.33], [5.67, 4.65, 8.13], [1.39, 0.35, 8.33], [2.77, 3.17, 2.2], [9.74, 10.1, 4.19], [9.31, 1.7, 9.44], [6.59, 5.73, 4.59], [7.69, 2.97, 7.49], [5.42, 1.03, 6.45], [5.13, 1.68, 1.16], [9.69, 9.15, 9.23], [1.59, 8.45, 10.06], [7.08, 0.26, 8.68]], "O": [[4.17, 9.68, 4.43], [0.81, 5.75, 9.41], [2.83, 8.4, 2.2], [5.51, 6.85, 6.56], [7.61, 9.63, 5.17], [5.25, 8.89, 8.06], [3.13, 5.82, 2.03], [4.36, 4.61, 5.53], [5.24, 7.34, 1.92], [2.88, 0.47, 6.25], [8.26, 8.25, 2.85], [7.81, 8.11, 7.55], [10.33, 5.03, 3.08], [1.62, 4.99, 7.18], [7.25, 8.28, 0.56], [1.18, 6.2, 5.02], [0.97, 2.23, 0.42], [6.6, 1.55, 3.39], [1.62, 8.64, 4.83], [4.89, 9.34, 0.3], [3.38, 8.29, 6.55], [5.53, 6.76, 9.81]], "Si": [[10.36, 0.39, 2.78], [9.03, 4.72, 2.14], [5.69, 7.96, 0.49], [4.43, 7.62, 7.53], [7.72, 1.84, 8.89], [5.55, 0.11, 7.91], [3.79, 7.18, 2.61], [1.73, 6.25, 8.16], [4.22, 0.66, 5.31], [4.65, 5.49, 9.22], [10.3, 8.49, 0.29], [10.3, 1.23, 8.07], [3.76, 4.41, 1.68], [2.86, 1.08, 7.79], [9.74, 2.44, 0.56], [1.6, 3.46, 6.68], [6.78, 4.92, 3.12], [0.67, 7.59, 5.67], [9.03, 3.15, 6.31], [2.03, 1.78, 1.52], [0.32, 4.87, 4.67], [8.8, 0.39, 5.49], [2.03, 9.3, 1.11], [9.64, 5.57, 9.91], [8.14, 7.33, 1.54], [5.19, 2.15, 2.88], [4.34, 0.47, 0.18], [7.27, 4.27, 8.62], [0.94, 9.04, 8.56], [5.64, 3.19, 0.54], [8.71, 8.74, 4.3], [5.05, 6.05, 5.17], [8.37, 9.48, 8.18], [2.34, 2.56, 3.8], [3.23, 8.47, 4.97], [8.16, 2.14, 3.38]], "Zr": [[4.95, 3.21, 6.77], [8.02, 6.43, 6.45]]}}, "density": {"method": "The volume that VASP's r²SCAN+rVV10 gave after the learned potential's quench.", "known_error": "It was 4% from the measured density (root mean square) in 45 oxide glasses and dense films.", "g_per_cm3": 3.04}, "thermal_conductivity": {"method": "Calculated by the harmonic theory of Allen and Feldman, in r²SCAN+rVV10 without spin, by our plane-wave PAW DFT code. That relaxed the cell's atoms again at its volume, to 0.003 eV/Å, and found its force constants by perturbation theory, at 500 eV and Γ. They were interpolated to 4×4×4 wavevectors, with the long-ranged forces of the Born charges. A mode's diffusivity sums its couplings to the others by the heat flux, and we gave that sum's delta function a Gaussian's standard deviation of 1.8 meV, which is four spacings of the lower half of the modes. The modes have Bose–Einstein statistics, and the structure is frozen at every temperature. Anharmonicity, the long free paths of sound waves, any electrons' heat and a film's interfaces are left out.", "known_error": "It usually reads low, and it failed its check on films. For about 55 bulk oxide glasses at room temperature, it gave a median 0.8 of the measured value, and 0.65 to 1.1 for eight in ten. About a quarter of those were measured as diffusivities, which we multiplied by our own heat capacities. For 19 oxide and nitride films the median was 0.8 too, but that range was 0.5 to 1.6, and it predicted the changes between one laboratory's films no better than assuming none. In–Zn and In–Ga–Zn oxides read 0.45 to 0.75, and no oxide of Hf or Zr could be checked. Other temperatures are nearly unchecked, and the cold values can be much lower still, as Si₃N₄'s was at 100 K.", "cautions": ["Some of these results are doubtful; see the notes after them."], "at_300_k_w_per_m_k": 1.23, "along_x_y_and_z_at_300_k_w_per_m_k": [1.1, 1.33, 1.24], "by_temperature_w_per_m_k": {"100 K": 0.464, "150 K": 0.737, "200 K": 0.946, "250 K": 1.1, "300 K": 1.23, "400 K": 1.39, "500 K": 1.49, "600 K": 1.56}, "notes_on_the_results": {"cautions": ["In this cell, halving or doubling the Gaussian changes the value at 100 K by 12%."]}}, "dielectric_response": {"method": "Perturbation theory in r²SCAN+rVV10 by our DFT code, on a shifted 2×2×2 mesh, with the ions' part from the harmonic modes at Γ. One soft mode can dominate that part in a cell.", "known_error": "These weren't themselves checked against measurements. In 356 oxide cells both constants were a median 2% above those of a method in VASP, whose static constant erred by about 25% against measured oxides. That one was 1.6 to 1.8 times too high for five of nine films with much La or Zr, and only 0.4 to 0.6 of the four highest measured constants, those of Nb₂O₅, SrTa₂O₆, LaLuO₃ and a bismuth borate.", "electronic_dielectric_constant": 3.56, "static_dielectric_constant": 7.45, "mean_born_charges_e": {"N": -2.36, "O": -1.93, "Si": 3.29, "Zr": 4.49}}, "run_times": ["r²SCAN+rVV10 relaxation, perturbation theory with a field and Allen–Feldman sums in our DFT code (96 atoms): 355 s on 16 vCPUs (AMD EPYC)."]}